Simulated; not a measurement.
{"formula": "YH3", "space_group": "P-3c1", "property": "elastic stiffness", "method": {"name": "r²SCAN, from the stresses under strains of about 2% with the atoms relaxed, at 0 K", "program": "dft", "known_error": "In our tests of r²SCAN on semiconductors and insulators without moments, the bulk modulus was typically 6% from the measured one (167 crystals), and the shear modulus 4%, mostly too high (57)."}, "notes": ["The constants are the independent ones, in Voigt's notation, with x along a and y in the plane of a and b.", "The first three moduli are a polycrystal's, as Hill's means of Reuss's and Voigt's bounds, and they give the sound speeds and the Debye temperature. The hydrostatic bulk modulus is a single crystal's, in the limit of zero pressure. The minimum conductivity is Cahill's estimate of what vibrations alone would carry in the same solid fully disordered, at high temperature, and isn't the crystal's.", "An elastically stable crystal can still have unstable vibrations."], "caution": "The crystal's structure or ground state is in some doubt; see the notes after the results.", "structure": {"cell": {"a": 6.333, "c": 6.608}, "sites": [["Y", "6f", 0.3374, 0, 0.25], ["H", "2a", 0, 0, 0.25], ["H", "4d", "1/3", "2/3", 0.1887], ["H", "12g", 0.0315, 0.3526, 0.9091]], "relaxed_in": "r²SCAN", "starting_structure": "a measured one, of the deuterated compound, from the Crystallography Open Database"}, "values": {"bulk_modulus_GPa": 82.0, "shear_modulus_GPa": 57.8, "young_modulus_GPa": 140, "poisson_ratio": 0.21, "elastically_stable": true, "elastic_constants_GPa": {"C11": 191, "C12": 54.0, "C13": 19.9, "C33": 174, "C44": 40.3, "C14": -1.5}, "density_g_per_cm3": 3.99, "hydrostatic_bulk_modulus_GPa": 81.5, "bulk_modulus_bounds_GPa": [81.5, 82.6], "shear_modulus_bounds_GPa": [55.0, 60.6], "universal_anisotropy_index": 0.52, "bulk_over_shear_modulus": 1.42, "young_moduli_along_x_y_z_GPa": [174, 174, 171], "linear_compressibilities_along_x_y_z_per_TPa": [3.69, 3.69, 4.9], "longitudinal_sound_speed_km_per_s": 6.31, "transverse_sound_speed_km_per_s": 3.81, "mean_sound_speed_km_per_s": 4.21, "debye_temperature_K": 590, "minimum_lattice_thermal_conductivity_W_per_m_K": 1.7}, "measured": ["Measured: bulk modulus 77.5 GPa.", "Measured: bulk modulus 71.9 GPa (hexagonal (hcp metal sublattice), pressure derivative 5.0, equation of state fit).", "Measured: density 3.946 g/cm³ (hexagonal)."], "ground_state": {"method": "r²SCAN", "program": "dft", "energy_above_hull_meV_per_atom": 0, "magnetic_order": "none"}, "notes_on_the_results": {"notes": ["The remaining notes are on the crystal's structure and ground state.", "In r²SCAN, a gap as narrow as this crystal's is often half the real one, or less."]}, "run_times": {"this_property": ["r²SCAN relaxation in a fixed cell for the elastic constants, 4 runs (24 atoms, 1,210 k-points): from 75 s to 1.8 min (both of those: 4 steps) on 16 vCPUs (AMD EPYC), summing to 6.0 min."]}}